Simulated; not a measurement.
{"property": "how strain changes a hop's barrier", "host": "silicon", "formula": "Si", "defect": "an interstitial Al", "symbol": "Al_i", "method": "Plane-wave PAW DFT, in a supercell of 256 sites with one k-point away from Γ, Gaussian smearing of 0.01 eV and no symmetry, at 0 K and without vibrations, dispersion or spin–orbit coupling. The starts are the lowest form and the highest saddle of the lowest path for long-range travel that a search with elastic bands had found in r²SCAN, without strain and with an older build. r²SCAN relaxed the atoms to 0.005 eV/Å without strain, and to 0.01 at each strain of the series. The saddle, to twice those forces, came from a minimum-mode search that tested its curvature and order once but not its ends, and was mostly followed by relaxations across that mode and our own Newton steps along it. HSE06 and PBEsol each moved the atoms again, without strain. Each method has its own lattice and elastic constants, and its cutoff's middle is 450 eV in r²SCAN, 390 eV in HSE06 and 390 eV in PBEsol. Each relaxed cell was searched for lower electronic states. A strained one starts from the unstrained structure and magnetic order, so another form may come lower under strain. Dipoles come from the stress less the perfect supercell's, averaged over the defect's own symmetry. Charged formation energies have Kumagai and Oba's correction, with r²SCAN's static permittivity and its slope in the strain. Their dipoles take the band edge's own slope, in place of the program's estimated offset. A barrier is a plain difference of energies.", "known_error": "This kind missed its check against measurements. The main methods missed five measured migration volumes, all small, by 93% of their mean size on average. Only one was in a host with a gap, germanium, where r²SCAN has the right sign but over twice the size. No saddle's anisotropy was checked. A migration volume can depend on the supercell's size, mostly in oxides and Ge. In r²SCAN a larger supercell changed 13 of 77 migration volumes by over 10% and 0.5 Å³, with a median of 19% among those. Ten of them were among the 32 in oxides, and two among the five in Ge.", "definitions": "Strain and stress are positive in tension. The conventional cell's a lies along x and its b in the plane of x and y, and tensors are listed as xx, yy, zz, yz, xz and xy. The elastic dipole is minus the formation energy's slope in the strain, with the atoms' chemical potentials fixed. The relaxation volume is that energy's slope in the pressure, where 1 Å³ is 6.24 meV/GPa. It's the crystal's change of volume at a fixed number of sites. An atom's listed neighbours are only its nearest, and may leave out bonds that are over about a tenth longer. A charged defect's values depend on where its electrons go, and have the Fermi level tied to the valence band's top unless they name the conduction band. Where a strain splits either edge, dipoles and slopes take its mean. The barrier is the saddle's energy over the lowest form's, which needn't lie beside it, and leaves out the defect's formation. The migration dipole is the saddle's less the mean over the lowest form's orientations, and a positive migration volume means that pressure raises the barrier. Under biaxial strain the crystal is a film on the named plane with a free face, and under uniaxial stress a bar along the named direction with free sides, both by linear elasticity. Slopes are for the printed orientation under each equivalent plane or direction. The series takes at each sign the one that lowers the energy most, as if the defect could turn, and does so for the form and the saddle separately, so it gives the easiest copy of this hop, which needn't be enough for long-range travel. The barrier's slopes hold only while a strain splits the lowest form's orientations by less than kT.", "notes": ["Another path's top lay within 0.15 eV of this saddle, and could come lower under strain.", "This charge needn't be the stable one at a given Fermi level.", "In r²SCAN the search for lower electronic states lowered the saddle by 0.10 eV, and the values are for that lower state.", "The series has no value for the saddle at any strain, since its run didn't finish."], "host_crystal": {"space_group": "Fd-3m", "a_b_c_Å": {"r²SCAN": [5.444, 5.444, 5.444], "HSE06": [5.439, 5.439, 5.439], "PBEsol": [5.432, 5.432, 5.432]}, "volume_per_atom_Å3": {"r²SCAN": 20.17, "HSE06": 20.11, "PBEsol": 20.04}, "bulk_modulus_GPa": {"r²SCAN": 97, "HSE06": 98, "PBEsol": 94}, "elastic_constants_in_r²SCAN_GPa": {"C11": 168, "C12": 61, "C44": 81}, "band_gap_eV": {"r²SCAN": 0.77, "HSE06": 1.14, "PBEsol": 0.47}, "gap_under_pressure_meV_per_GPa": {"r²SCAN": -17.7, "HSE06": -17.8, "PBEsol": -18.8}}, "lowest_form": {"charge": 1, "net_spin_μB": 0, "structure_in_r²SCAN": {"point_group_within_0.04_Å": "-43m", "in_words": "One Al lies between the sites, with 4 Si at 2.48 Å and 6 Si at 2.76 Å.", "nearest_atoms_Å": ["Al 0.00 0.00 0.00", "Si -1.43 -1.43 1.43", "Si 1.43 1.43 1.43", "Si 1.43 -1.43 -1.43", "Si -1.43 1.43 -1.43", "Si 0.00 0.00 -2.76", "Si 0.00 -2.76 0.00", "Si 2.76 0.00 0.00", "Si -2.76 0.00 0.00", "Si 0.00 2.76 0.00", "Si 0.00 0.00 2.76"]}, "Bader_charges_and_volumes_in_r²SCAN": "Al +1.63 e and 8.1 Å³", "elastic_dipole_eV": {"r²SCAN": [7.2, 7.2, 7.2, 0.0, 0.0, 0.0], "HSE06": [7.7, 7.7, 7.7, 0.0, 0.0, 0.0], "PBEsol": [6.8, 6.8, 6.8, 0.0, 0.0, 0.0]}, "relaxation_volume_Å3": {"r²SCAN": 11.9, "HSE06": 12.6, "PBEsol": 11.6}, "relaxation_volume_with_the_Fermi_level_at_the_conduction_band_Å3": {"r²SCAN": 9.1, "HSE06": 9.8, "PBEsol": 8.6}}, "saddle": {"charge": 1, "net_spin_μB": 0, "structure_in_r²SCAN": {"point_group_within_0.04_Å": "m", "in_words": "One Al lies between the sites, with 7 Si at 2.39 to 2.76 Å. One Si lies between the sites, with 3 Si at 2.31 to 2.39 Å and 1 Al at 2.51 Å. A site of Si, which in the perfect crystal has 4 neighbours at a mean 2.36 Å, is empty, with 4 Si at 2.50 to 2.61 Å from its middle. The largest moments, in μB, are -0.16 on Si.", "nearest_atoms_Å": ["Si 0.84 0.16 0.84", "Al -0.94 0.32 -0.94", "Si 1.54 -1.93 1.54", "Si -1.41 -1.97 -1.41", "Si -1.28 0.98 1.59", "Si 1.59 0.98 -1.28", "Si -2.76 -0.59 -2.76", "Si -2.63 2.25 0.09", "Si 0.09 2.25 -2.63"]}, "Bader_charges_and_volumes_in_r²SCAN": "Al +1.67 e and 8.7 Å³; Si -0.65 e and 22.5 Å³", "elastic_dipole_eV": {"r²SCAN": [8.4, 8.2, 8.4, 2.9, 4.1, 2.9], "HSE06": [8.7, 8.6, 8.7, 2.9, 3.9, 2.9], "PBEsol": [7.0, 8.0, 7.0, 2.3, 2.9, 2.3]}, "relaxation_volume_Å3": {"r²SCAN": 13.8, "HSE06": 14.2, "PBEsol": 12.5}, "relaxation_volume_with_the_Fermi_level_at_the_conduction_band_Å3": {"r²SCAN": 11.0, "HSE06": 11.3, "PBEsol": 9.5}}, "hop": {"largest_moves_between_its_ends": "Al by (-1.2, 1.6, -1.2) Å and Si by (-1.1, -1.2, -1.1) Å", "barrier_eV": {"r²SCAN": 1.26, "HSE06": 1.24, "PBEsol": 1.16}, "migration_dipole_eV": {"r²SCAN": [1.2, 1.0, 1.2, 2.9, 4.1, 2.9], "HSE06": [1.0, 0.9, 1.0, 2.9, 3.9, 2.9], "PBEsol": [0.2, 1.2, 0.2, 2.3, 2.9, 2.3]}, "migration_volume_Å3": {"r²SCAN": 1.9, "HSE06": 1.6, "PBEsol": 0.9}, "slopes_of_the_barrier": {"meV_per_%_of_biaxial_strain": {"(0 0 1), (1 0 0)": {"r²SCAN": -13, "HSE06": -12, "PBEsol": -13}, "(0 1 0)": {"r²SCAN": -17, "HSE06": -12, "PBEsol": 6}}, "meV_per_%_of_strain_under_uniaxial_stress": {"[1 1 0], [0 1 1]": {"r²SCAN": -37, "HSE06": -36, "PBEsol": -31}, "[1 -1 0], [0 1 -1]": {"r²SCAN": 25, "HSE06": 25, "PBEsol": 19}, "[1 0 -1]": {"r²SCAN": 35, "HSE06": 35, "PBEsol": 34}, "[1 0 1]": {"r²SCAN": -51, "HSE06": -47, "PBEsol": -28}}}, "classical_rates_with_an_assumed_prefactor_of_1e13_per_s": {"at_400_°C": {"log10_of_hops_per_s": {"r²SCAN": 3.5, "HSE06": 3.8, "PBEsol": 4.3}, "factor_at_1_GPa_of_pressure": {"r²SCAN": 0.81, "HSE06": 0.84, "PBEsol": 0.91}, "range_of_the_methods_in_decades": 0.8}, "at_1000_°C": {"log10_of_hops_per_s": {"r²SCAN": 8.0, "HSE06": 8.1, "PBEsol": 8.4}, "factor_at_1_GPa_of_pressure": {"r²SCAN": 0.9, "HSE06": 0.91, "PBEsol": 0.95}, "range_of_the_methods_in_decades": 0.4}}}, "agreement_of_the_methods": "Each of the defect's volumes and slopes has 3 methods. Of the 11 that aren't close to zero, they differ on the sign of 1 (the biaxial slope for the barrier on (0 1 0)), and their range is a median 16% of the largest size.", "series_in_r²SCAN": {"hydrostatic_pressure": {"volume_change_%": [-1.5, 0.0, 1.5], "pressure_GPa": [1.5, 0.0, -1.4], "lowest_form": {"mean_distance_from_Al_to_its_10_nearest_Si_Å": [2.637, 2.649, 2.662]}, "saddle": {"mean_distance_from_Al_to_its_4_nearest_Si_Å": [null, 2.544, null]}, "barrier_eV": [null, 1.264, null]}, "biaxial_strain_on_(0 0 1)_unless_another_is_named": {"strain_%": [-2.0, -1.0, 0.0, 1.0, 2.0], "stress_GPa": [-3.91, -1.9, 0.0, 1.78, 3.46], "volume_change_per_unit_strain": 1.27, "lowest_form": {"mean_distance_from_Al_to_its_10_nearest_Si_Å": [2.628, 2.639, 2.649, 2.66, 2.671]}, "saddle": {"mean_distance_from_Al_to_its_4_nearest_Si_Å": [null, null, 2.544, null, null]}, "barrier_eV": [null, null, 1.264, null, null]}, "uniaxial_stress_along_[1 1 0]_unless_another_is_named": {"strain_%": [-1.0, 0.0, 1.0], "stress_GPa": [-1.76, 0.0, 1.69], "volume_change_per_unit_strain": 0.59, "lowest_form": {"mean_distance_from_Al_to_its_10_nearest_Si_Å": [2.644, 2.649, 2.654]}, "saddle": {"mean_distance_from_Al_to_its_4_nearest_Si_Å": [null, 2.544, null]}, "barrier_eV": [null, 1.264, null]}}, "run_times": ["r²SCAN relaxation and search for lower states of the perfect supercell, in the DFT code (256 atoms): 158 s on 16 vCPUs (AMD EPYC).", "r²SCAN relaxation and search for lower states, in the DFT code (257 atoms): 139 s on 16 vCPUs (AMD EPYC).", "r²SCAN relaxations and searches for lower states under strain of the perfect supercell, in the DFT code, 6 runs (256 atoms): 170 to 340 s each on 16 vCPUs (AMD EPYC).", "r²SCAN relaxations and searches for lower states under strain, in the DFT code (257 atoms): 814 s on 16 vCPUs (AMD EPYC).", "r²SCAN saddle search and search for lower states, in the DFT code (257 atoms): 10,047 s on 16 vCPUs (AMD EPYC).", "HSE06 relaxation and search for lower states of the perfect supercell, in the DFT code (256 atoms): 30 s on one H200.", "HSE06 relaxation and search for lower states, in the DFT code (257 atoms): 39 s on one H200.", "HSE06 saddle search and search for lower states, in the DFT code (257 atoms): 457 s on one H200.", "PBEsol relaxation and search for lower states of the perfect supercell, in the DFT code (256 atoms): 60 s on 16 vCPUs (AMD EPYC).", "PBEsol relaxation and search for lower states, in the DFT code (257 atoms): 111 s on 16 vCPUs (AMD EPYC).", "PBEsol saddle search and search for lower states, in the DFT code (257 atoms): 1,286 s on 16 vCPUs (AMD EPYC)."]}